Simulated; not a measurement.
{"formula": "NiS6F2", "space_group": "C2/m", "property": "band gap under pressure", "method": {"name": "r²SCAN+rVV10, from cells of slightly less and more volume with the shape and atoms relaxed, at 0 K", "program": "dft", "known_error": "In our tests of r²SCAN on nine mostly stiff crystals without moments, the gap's dE/d ln V was on average 1.0 eV from the measured one and its dE/dP 7 meV per GPa, though a soft crystal's error per GPa can be many times that."}, "notes": ["Its molecules, chains or layers are only weakly bound to one another, so the modulus, and any slope per GPa, is rough.", "The remaining notes are on the crystal's structure and ground state.", "The gap in r²SCAN+rVV10 is typically 20 to 30% too narrow, by our tests."], "structure": {"cell": {"a": 7.801, "b": 11.214, "c": 4.044, "beta": 108.67}, "sites": [["Ni", "2a", 0, 0, 0], ["S", "4i", 0.2446, 0, 0.4552], ["S", "8j", 0.1214, 0.3534, 0.6883], ["F", "4g", 0, 0.1592, 0]], "relaxed_in": "r²SCAN+rVV10", "starting_structure": "a calculated one from the Open Quantum Materials Database"}, "values": {"gap_slope_with_pressure_meV_per_GPa": -162, "gap_slope_with_log_volume_eV": 3.14, "least_direct_gap_slope_with_log_volume_eV": 2.91, "hydrostatic_bulk_modulus_GPa": 19.4}, "ground_state": {"method": "r²SCAN+rVV10", "program": "dft", "energy_above_hull_meV_per_atom": 211, "band_gap_eV": 1.16, "magnetic_order": "none"}, "notes_on_the_results": {"notes": ["With 2% less and more volume (steps of 0.02 in ln V), and the shape and atoms relaxed, the pressure changes by +0.42 and −0.35 GPa, which is a bulk modulus of 19.4 GPa. Each 1% of volume changes a by 0.30%, b by 0.12% and c by 0.74%, and the angles too.", "The r²SCAN+rVV10 gap changes by −65 meV when squeezed and by +61 meV when stretched, so dE/d ln V is 3.14 eV and dE/dP is −162.2 meV per GPa.", "The least direct gap changes by −60 meV when squeezed and by +57 meV when stretched, so its dE/d ln V is 2.91 eV and its dE/dP is −150.2 meV per GPa.", "The remaining notes are on the crystal's structure and ground state.", "The crystal's relaxation began in space group P-1 with 9 atoms in the primitive cell, and ended within 0.03 Å of the higher symmetry of space group C2/m."]}, "run_times": {"this_property": ["r²SCAN+rVV10 relaxation in a fixed cell, 11 runs (9 atoms, 225 k-points): from 10 s (2 steps) to 29 s (7 steps) on 16 vCPUs (AMD EPYC), summing to 3.5 min.", "r²SCAN+rVV10 single point with band energies, 3 runs (9 atoms, 60 k-points): from 7 s (bands at 71 k-points) to 15 s (bands at 87 k-points) on 16 vCPUs (AMD EPYC), summing to 29 s.", "Together these used 63 vCPU-minutes."]}}